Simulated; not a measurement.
{"material": "amorphous SiO₂/largely crystalline HfO₂ with an oxide layer of Tl, at 3.6×10¹⁴ cations/cm²", "family": "thinner and thicker dipole layers between amorphous silica and largely crystalline hafnia", "design": {"dopant": "Tl", "codopant": null, "share": 50, "cations": 4}, "added_cations_1e14_per_cm2": {"Tl": 3.63}, "method": "Learned potentials made this structure. NEP89 quenched the two films, and PET-MAD relaxed them, and then, with every mass set to 25 u, melted the middle of the stack at 5000 K, held it at 3200 K for 4.5 ps, cooled it to 1400 K in 9 ps and then to 100 K, and relaxed it. r²SCAN at 500 eV (PAW, Γ point, dipole correction) then relaxed it for up to 12 steps, towards 0.12 eV/Å. Atoms tagged 0 stayed where the potentials put them, and those tagged 2 moved as one body. The undoped stacks' and crystalline oxides' values were calculated beforehand in the DFT code, with the same PAW files. A threshold shift is the vacuum step of a blank, which is the same stack with a layer of HfO₂, less this stack's. The blank's layer has as many cations as this one. What HSE06 adds to the blank is taken from a blank with eight. No cell was tested for whether bonds still join the silica to the hafnia.", "check_against_measurements": "At this dose the method failed its check. With La, Al and Y, mean shifts from the blank were 0.165 V off, where predicting no shift gives 0.166, though the three came out in the measured order. From the stack with no layer, which wasn't the check's zero, they were 0.05 V off. The measured values were interpolated or scaled from other doses, and the other elements and quantities are unchecked at this one. No measured shift was compared for Tl.", "limits": "There is no silicon channel, gate metal or fixed charge, and the layer was put at the interface by hand. The potentials have no explicit long-range electrostatics. PET-MAD's energies favour large dipoles more than r²SCAN's do, so it probably exaggerates differences between layers. The slab's free faces can set its gap. The melt's height is fixed by an assumed volume for each oxide, which the added thickness mostly repeats.", "note": "This is one small glass. Its step scatters from glass to glass by 0.6 to 1.2 V, depending on the layer, so only the mean of many is a prediction. A state's shares are as the DFT code divides it among the atoms, and another division would give other shares.", "zero_of_the_shifts": "The blank only adds HfO₂ to HfO₂, which should shift nothing, yet its vacuum step lies 0.21 ± 0.05 V from that of the stack with no layer, for an unknown cause. So the zero of these shifts is unsure by about that much, and those from the blank were mostly more negative than the measured ones.", "threshold_shift_of_all_cells_V": {"mean": -0.675, "standard_error": 0.078, "cells": 127, "mean_from_the_stack_with_no_layer": -0.463}, "r2SCAN": {"vacuum_step_hafnia_less_silica_eV": -0.811, "slab_gap_eV": 4.013, "highest_filled_state_shares": {"O": 0.95, "Si": 0.0, "Hf": 0.04, "Tl": 0.01}, "lowest_empty_state_shares": {"O": 0.41, "Si": 0.02, "Hf": 0.18, "Tl": 0.39}, "threshold_shift_V": -0.895, "largest_force_left_eV_per_angstrom": 0.077, "dopants": {"Tl": {"effective_coordination_number": 5.4, "oxygen_bond_angstrom": 2.797, "share_of_its_oxygens_on_Si": 0.52, "share_of_its_oxygens_on_Hf": 0.68}}, "Si_O_Si_bridges": 41, "oxygens_on_one_Si": 14, "O_O_bonds": 0}, "structure_from_the_learned_potentials": {"cell_angstrom": [10.5, 10.5, 28.0], "elements": "O O O O O Si Si O Si Si Si Si O O O O O O Si O O O Si O Si Si O Si Si O O O O O O Si O O O O Si O O O O Si Si Si O O O Si Si Si O O O O O O O Si O O O Si O O Si Si O O Hf Hf O Hf Hf O Hf O O O O O Hf O O O O Hf O O Hf Hf Hf Hf Hf O Hf O O Hf Hf O O O O O O O O Hf O O Hf O Hf O O O O O Hf O O Hf O O O O O Hf O O O O Hf O Hf O O O Hf O Tl Tl O O Tl Tl", "tags": "111000101010110100111100010011000101110011101011010100111101110001110000212121122211121111122121111122212111222222222221211111122122211121121222111111", "positions_angstrom": [[7.3, 0.448, 10.087], [1.448, 7.578, 10.111], [5.932, 8.407, 14.562], [3.056, 2.138, 5.446], [9.836, 2.84, 7.739], [6.588, 8.017, 8.696], [9.504, 6.427, 12.561], [6.633, 6.939, 7.492], [2.83, 8.223, 9.546], [5.746, 5.693, 7.004], [5.708, 3.626, 12.108], [9.728, 3.36, 6.184], [9.783, 7.92, 13.152], [3.413, 9.983, 13.296], [7.892, 8.933, 8.541], [1.894, 10.379, 11.201], [4.562, 0.267, 6.613], [6.863, 2.815, 7.679], [6.536, 6.356, 11.51], [10.185, 0.95, 12.406], [6.443, 2.131, 12.017], [6.563, 7.281, 10.16], [1.737, 2.535, 6.28], [1.404, 1.349, 7.356], [3.181, 6.99, 6.859], [0.918, 6.043, 10.202], [0.522, 5.616, 8.688], [4.098, 9.515, 7.48], [9.894, 8.108, 14.79], [3.36, 7.593, 14.254], [2.936, 9.624, 8.632], [5.341, 8.984, 8.369], [10.031, 4.957, 6.31], [9.673, 9.682, 14.926], [1.696, 6.51, 6.458], [0.366, 0.426, 11.068], [3.658, 8.543, 10.905], [2.765, 4.924, 13.561], [3.284, 7.019, 8.494], [5.412, 4.876, 8.365], [3.415, 9.972, 11.69], [0.454, 1.602, 9.893], [6.415, 4.766, 11.166], [1.871, 3.975, 7.048], [4.139, 3.692, 11.669], [6.883, 3.196, 6.084], [2.658, 4.088, 12.147], [2.016, 2.222, 14.191], [3.531, 8.483, 6.357], [1.944, 2.665, 12.577], [0.426, 2.668, 5.324], [4.913, 7.275, 13.973], [5.512, 3.273, 8.479], [0.095, 1.511, 8.311], [10.059, 6.128, 11.075], [7.893, 6.428, 12.403], [1.881, 4.951, 10.984], [10.24, 5.452, 13.642], [6.562, 4.777, 5.955], [9.72, 9.822, 10.481], [4.709, 0.343, 11.133], [8.572, 10.148, 9.354], [9.449, 0.382, 8.214], [4.343, 6.039, 6.279], [8.344, 2.953, 5.476], [6.004, 1.214, 10.732], [5.526, 2.462, 9.83], [5.3, 6.832, 12.453], [0.892, 5.282, 7.15], [4.426, 1.811, 6.237], [4.299, 2.592, 7.66], [5.72, 2.302, 5.389], [7.392, 2.096, 22.246], [0.572, 8.813, 18.579], [2.139, 0.953, 22.665], [0.47, 3.599, 18.483], [3.892, 2.103, 22.246], [4.96, 7.29, 17.662], [6.515, 7.429, 16.304], [2.136, 6.206, 22.673], [0.389, 3.356, 20.667], [9.139, 8.646, 22.615], [1.524, 0.731, 14.684], [2.429, 7.411, 18.378], [3.927, 8.971, 18.373], [5.644, 0.952, 22.669], [7.081, 9.148, 16.975], [8.6, 1.022, 16.729], [0.921, 9.62, 16.762], [7.547, 0.112, 18.212], [8.766, 7.223, 15.615], [0.387, 5.882, 20.859], [3.887, 7.356, 22.243], [1.316, 5.249, 14.971], [9.14, 10.014, 21.137], [3.584, 5.786, 18.144], [9.253, 6.003, 17.242], [5.719, 3.587, 16.6], [6.871, 3.832, 18.232], [9.044, 4.351, 18.695], [9.137, 6.204, 22.676], [0.389, 2.099, 22.246], [5.641, 10.017, 21.14], [5.548, 9.995, 18.99], [5.639, 6.208, 22.673], [2.244, 9.937, 19.066], [3.061, 5.134, 16.312], [0.887, 7.507, 15.179], [7.392, 0.631, 20.848], [5.639, 3.395, 22.62], [9.14, 3.391, 22.629], [2.138, 10.02, 21.137], [2.136, 8.648, 22.609], [0.388, 8.608, 20.656], [7.39, 7.353, 22.245], [0.388, 0.634, 20.851], [9.139, 4.763, 21.154], [7.399, 3.354, 20.667], [5.636, 8.649, 22.615], [3.515, 2.479, 14.748], [3.89, 8.608, 20.657], [0.718, 1.944, 17.591], [2.426, 9.219, 14.99], [0.334, 4.878, 16.794], [5.344, 6.107, 15.055], [4.609, 4.15, 15.153], [2.152, 4.557, 18.993], [7.394, 8.603, 20.659], [3.888, 5.881, 20.86], [7.3, 5.72, 17.21], [3.893, 0.634, 20.853], [5.639, 4.769, 21.151], [2.141, 3.394, 22.621], [0.947, 3.233, 14.894], [9.344, 9.979, 18.97], [5.322, 4.773, 19.008], [0.388, 7.355, 22.243], [5.873, 3.937, 13.652], [10.44, 0.727, 16.155], [9.138, 0.948, 22.667], [9.897, 7.241, 18.468], [7.391, 5.88, 20.859], [2.136, 4.767, 21.15], [3.891, 3.356, 20.664], [5.655, 0.479, 15.041], [8.167, 10.088, 12.943], [6.683, 1.911, 18.416], [3.669, 9.572, 16.435], [3.928, 1.946, 18.459], [9.367, 3.164, 12.17]]}, "structure_after_r2SCAN": {"cell_angstrom": [10.5, 10.5, 28.0], "elements": "O O O O O Si Si O Si Si Si Si O O O O O O Si O O O Si O Si Si O Si Si O O O O O O Si O O O O Si O O O O Si Si Si O O O Si Si Si O O O O O O O Si O O O Si O O Si Si O O Hf Hf O Hf Hf O Hf O O O O O Hf O O O O Hf O O Hf Hf Hf Hf Hf O Hf O O Hf Hf O O O O O O O O Hf O O Hf O Hf O O O O O Hf O O Hf O O O O O Hf O O O O Hf O Hf O O O Hf O Tl Tl O O Tl Tl", "tags": "111000101010110100111100010011000101110011101011010100111101110001110000212121122211121111122121111122212111222222222221211111122122211121121222111111", "positions_angstrom": [[7.302, 0.503, 10.072], [1.41, 7.669, 10.042], [5.95, 8.698, 14.477], [3.056, 2.138, 5.446], [9.836, 2.84, 7.739], [6.588, 8.017, 8.696], [9.544, 6.645, 12.548], [6.633, 6.939, 7.492], [2.834, 8.241, 9.538], [5.746, 5.693, 7.004], [5.764, 3.752, 12.11], [9.728, 3.36, 6.184], [9.854, 8.162, 13.064], [3.429, 10.148, 13.24], [7.892, 8.933, 8.541], [1.891, 10.444, 11.161], [4.562, 0.267, 6.613], [6.863, 2.815, 7.679], [6.579, 6.469, 11.549], [10.217, 1.083, 12.381], [6.432, 2.223, 12.021], [6.572, 7.333, 10.166], [1.737, 2.535, 6.28], [1.404, 1.349, 7.356], [3.181, 6.99, 6.859], [0.896, 6.138, 10.173], [0.522, 5.616, 8.688], [4.098, 9.515, 7.48], [9.97, 8.422, 14.693], [3.402, 7.816, 14.286], [2.936, 9.624, 8.632], [5.341, 8.984, 8.369], [10.031, 4.957, 6.31], [9.829, 10.0, 14.812], [1.696, 6.51, 6.458], [0.362, 0.491, 11.06], [3.634, 8.583, 10.908], [2.848, 5.181, 13.496], [3.284, 7.019, 8.494], [5.412, 4.876, 8.365], [3.412, 10.047, 11.644], [0.453, 1.652, 9.878], [6.525, 4.876, 11.195], [1.871, 3.975, 7.048], [4.211, 3.891, 11.63], [6.883, 3.196, 6.084], [2.738, 4.308, 12.116], [2.115, 2.519, 14.175], [3.531, 8.483, 6.357], [2.014, 2.899, 12.555], [0.426, 2.668, 5.324], [4.952, 7.521, 13.951], [5.512, 3.273, 8.479], [0.095, 1.511, 8.311], [10.05, 6.264, 11.055], [7.928, 6.632, 12.435], [1.917, 5.11, 10.949], [10.312, 5.71, 13.63], [6.562, 4.777, 5.955], [9.704, 9.885, 10.5], [4.724, 0.384, 11.08], [8.562, 10.164, 9.356], [9.449, 0.382, 8.214], [4.343, 6.039, 6.279], [8.344, 2.953, 5.476], [6.018, 1.276, 10.742], [5.53, 2.518, 9.847], [5.33, 6.977, 12.454], [0.892, 5.282, 7.15], [4.426, 1.811, 6.237], [4.299, 2.592, 7.66], [5.72, 2.302, 5.389], [7.484, 2.607, 22.161], [0.673, 9.25, 18.508], [2.231, 1.464, 22.58], [0.558, 4.02, 18.417], [3.983, 2.614, 22.16], [5.043, 7.711, 17.588], [6.597, 7.803, 16.234], [2.228, 6.718, 22.588], [0.48, 3.867, 20.582], [9.231, 9.157, 22.53], [1.63, 1.027, 14.619], [2.524, 7.842, 18.318], [4.026, 9.401, 18.306], [5.735, 1.464, 22.584], [7.146, 9.521, 16.896], [8.665, 1.335, 16.535], [1.004, 10.008, 16.682], [7.655, 0.523, 18.088], [8.812, 7.588, 15.519], [0.478, 6.393, 20.774], [3.978, 7.868, 22.158], [1.427, 5.578, 14.926], [9.231, 10.525, 21.052], [3.683, 6.208, 18.07], [9.356, 6.412, 17.158], [5.817, 3.977, 16.603], [6.997, 4.286, 18.227], [9.164, 4.824, 18.656], [9.228, 6.716, 22.591], [0.48, 2.61, 22.161], [5.732, 10.528, 21.055], [5.625, 10.488, 18.888], [5.73, 6.72, 22.588], [2.345, 10.4, 18.973], [3.15, 5.483, 16.259], [0.937, 7.801, 15.14], [7.483, 1.142, 20.763], [5.73, 3.906, 22.535], [9.232, 3.902, 22.544], [2.23, 10.531, 21.052], [2.227, 9.159, 22.524], [0.48, 9.119, 20.571], [7.481, 7.864, 22.16], [0.48, 1.146, 20.766], [9.23, 5.274, 21.069], [7.49, 3.865, 20.582], [5.727, 9.16, 22.53], [3.604, 2.778, 14.744], [3.981, 9.12, 20.572], [0.732, 2.347, 17.543], [2.468, 9.504, 14.968], [0.41, 5.249, 16.713], [5.455, 6.382, 15.026], [4.708, 4.454, 15.151], [2.227, 5.018, 18.91], [7.485, 9.114, 20.574], [3.98, 6.392, 20.775], [7.404, 6.123, 17.165], [3.984, 1.146, 20.768], [5.731, 5.28, 21.066], [2.232, 3.905, 22.536], [1.038, 3.526, 14.872], [9.45, 10.446, 18.873], [5.42, 5.246, 18.941], [0.479, 7.866, 22.158], [5.942, 4.096, 13.646], [10.535, 1.125, 16.063], [9.229, 1.459, 22.582], [9.988, 7.692, 18.343], [7.483, 6.392, 20.774], [2.228, 5.278, 21.064], [3.982, 3.867, 20.578], [5.69, 0.825, 15.027], [8.155, 10.312, 12.967], [6.902, 2.355, 18.329], [3.747, 9.94, 16.353], [4.038, 2.382, 18.367], [9.512, 3.338, 12.121]]}, "run_times": ["melt and quench of 2 cells with the learned potential PET-MAD, 64 runs (150 atoms): 1,851 to 4,333 s each on 4 vCPUs (AMD EPYC, Intel Xeon).", "r²SCAN relaxation, 127 runs (150 atoms): 107 to 1,980 s each on 16 vCPUs (AMD EPYC, Intel Xeon).", "HSE06 single point, 4 runs (150 atoms): 478 to 861 s each on 16 vCPUs (AMD EPYC, Intel Xeon)."]}